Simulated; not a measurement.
{"formula": "Rb3LiCd2F9", "space_group": "P-3m1", "property": "Bader charges", "method": {"name": "r²SCAN, with Bader's analysis of the density", "program": "our DFT code", "known_error": "In our tests on over 100 crystals, our DFT code's and VASP's mean charges of an element differed by 0.01 e in the median, and by about 0.3 e at most, in perchlorates, where our DFT code's match a calculation with all the electrons."}, "notes": ["A Bader charge is not an oxidation state: in a salt it's usually smaller, and in an alloy it also counts how the atoms share the space.", "Our own script averages the atoms' charges, and gives any maximum of the density on a bond between two like atoms of a non-metal or metalloid to those atoms.", "Electrons between the atoms, as in an electride, count as an atom's unless the density has a maximum there.", "The remaining notes are on the crystal's structure and ground state.", "Without a U, r²SCAN can turn an insulating oxide or halide with moments into a metal.", "r²SCAN can give a metal moments that are too large, or that the real one lacks, and can choose the wrong order."], "caution": "The crystal's structure or ground state is in some doubt; see the notes after the results.", "values": {"mean_charges_e": {"Rb": 0.91, "Li": 0.93, "Cd": 1.56, "F": -0.75}, "mean_basin_volumes_Å3": {"Rb": 23.6, "Li": 3.1, "Cd": 12.9, "F": 14.8}}, "structure": {"cell": {"a": 6.02, "c": 7.421}, "sites": [["Rb", "1a", 0, 0, 0], ["Rb", "2d", "1/3", "2/3", 0.3456], ["Li", "1b", 0, 0, 0.5], ["Cd", "2d", "1/3", "2/3", 0.8212], ["F", "3e", 0.5, 0, 0], ["F", "6i", 0.1612, 0.8388, 0.6638]], "relaxed_in": "r²SCAN", "starting_structure": "a calculated one from the Alexandria database"}, "ground_state": {"method": "r²SCAN", "program": "our DFT code", "energy_above_hull_meV_per_atom": 9, "magnetic_order": "ferromagnetic", "kind_of_order_is_decided_in_this_method": false}, "notes_on_the_results": {"notes": ["The remaining notes are on the crystal's structure and ground state.", "The magnetic order is undecided, since a rougher run with opposed spins, which are slight within the atomic spheres, ended near or below parallel spins and wasn't followed up.", "The ground state's Fermi level lies about 0.2 eV below a gap of about 5.2 eV, with 1 hole between them for every 15 atoms."]}, "run_times": {"this_property": ["Our DFT code, r²SCAN single point with Bader charges (15 atoms, 448 k-points, spin-polarised): 19 s on 16 vCPUs (AMD EPYC)."]}}